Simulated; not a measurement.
{"formula": "Mn3Cr(PO4)6", "space_group": "R3", "property": "band gap", "method": {"name": "HSE06, without phonons or spin–orbit coupling", "program": "dft", "known_error": "In our tests on 44 magnetic insulators of 3d metals, HSE06 missed the measured gap, mostly an edge of absorption, by 0.7 eV on average, and was usually too wide."}, "notes": ["HSE06's band edges were sought on its k-mesh, at points where the ground state's bands lie at or near their edges, and where its own levels pointed to a narrower gap. So a place that symmetry doesn't fix is usually taken from those bands, and is only rough.", "HSE06 can hold up moments and open a false gap in a compound that is really a metal, as many with one d electron or a mixed valence are.", "Coordinates of k are in the reciprocal axes of the conventional cell.", "The remaining notes are on the crystal's structure and ground state.", "r²SCAN+U can choose the wrong magnetic order, or give one to a crystal that really has none."], "caution": "The crystal's structure or ground state is in some doubt; see the notes after the results.", "values": {"band_gap_eV": 1.04, "gap_type": "direct", "valence_top_at": "near k = (0.55, −0.35, 0.52)", "conduction_bottom_at": "near k = (0.55, −0.35, 0.52)", "least_direct_gap_eV": 1.04, "sizes_of_the_largest_moments_within_atomic_spheres_μB": {"Mn": 2.62, "Cr": 0.62}}, "structure": {"cell": {"a": 8.092, "c": 21.354}, "sites": [["Mn", "3a", 0, 0, 0], ["Mn", "3a", 0, 0, 0.2152], ["Mn", "3a", 0, 0, 0.5082], ["Cr", "3a", 0, 0, 0.7213], ["P", "9b", 0.0021, 0.2859, 0.6091], ["P", "9b", 0.0004, 0.7215, 0.1116], ["O", "9b", -0.0175, 0.8114, 0.7704], ["O", "9b", 0.0927, 0.2235, 0.265], ["O", "9b", 0.0858, 0.2179, 0.5573], ["O", "9b", -0.0002, 0.8088, 0.0488], ["O", "9b", 0.1473, 0.4819, 0.3381], ["O", "9b", 0.202, 0.7528, 0.8309], ["O", "9b", 0.1984, 0.7521, 0.1234], ["O", "9b", 0.135, 0.4998, 0.6151]], "relaxed_in": "r²SCAN+U (U = 1.7 eV on Mn and 1 eV on Cr)", "starting_structure": "a calculated one from the Materials Project"}, "ground_state": {"method": "r²SCAN+U", "program": "dft", "energy_above_hull_meV_per_atom": 69, "band_gap_eV": 0.4, "magnetic_order": "ferromagnetic", "kind_of_order_is_decided_in_this_method": false}, "notes_on_the_results": {"notes": ["Both edges belong to the majority spin.", "The conduction bands are as low at the zone-boundary point k = (0, 0.5, 1), to within 0.01 eV.", "The remaining notes are on the crystal's structure and ground state.", "The crystal's relaxation moved far from the starting structure.", "The magnetic order is undecided, since the lowest states are too close to rank with confidence."]}, "run_times": {"this_property": ["HSE06 single point with band energies (34 atoms, 25 k-points, bands at 6 k-points, spin-polarised): 6.2 min on 16 vCPUs (Intel Xeon)."]}}